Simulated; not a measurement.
{"formula": "Mg3CdPo4", "space_group": "P-43m", "property": "effective masses", "method": {"name": "r²SCAN+rVV10 without spin–orbit coupling or phonons, as the bare bands' conductivity masses, averaged over each edge's carriers at 300 K", "program": "The DFT code and BoltzTraP2 26.3.1", "known_error": "In our tests on two lead chalcogenides, of whose gaps spin–orbit coupling takes much, masses without it were about four times the measured ones or more."}, "notes": ["The distance to the next band is the least at one k-point, among the states within 0.1 eV of the edge.", "Spin–orbit coupling splits a degenerate valence top, and in our tests on nine cubic crystals made the holes' density-of-states mass 1.8 times lighter.", "The remaining notes are on the crystal's structure and ground state.", "Nearly all the compounds of Po from which the hull is built are copies of like elements' compounds, so a missing competing phase is likelier than usual.", "The ground state's two gaps alone don't show whether spin–orbit coupling has inverted the bands.", "Without spin–orbit coupling, the gap in r²SCAN+rVV10 of a compound of Pb, Bi or Po can be far wider than the real one, as it is in PbTe and Bi₂Te₃.", "With spin–orbit coupling a gap in r²SCAN+rVV10 is usually too narrow, unless the bands are inverted, so it needn't be nearer the real one than the gap without."], "caution": "Some of these results are doubtful; see the notes after them.", "values": {"electron_mass_mₑ": 0.097, "electron_density_of_states_mass_mₑ": 0.092, "effective_density_of_conduction_states_at_300_K_per_cm3": 7e+17, "conduction_bottom_at": "Γ", "distance_to_the_next_conduction_band_eV": 1.44, "hole_mass_mₑ": 0.76, "hole_density_of_states_mass_mₑ": 2.6, "effective_density_of_valence_states_at_300_K_per_cm3": 1.1e+20, "valence_top_at": "Γ", "distance_to_the_next_valence_band_eV": 0.0}, "structure": {"cell": {"a": 6.646}, "sites": [["Mg", "3c", 0, 0.5, 0.5], ["Cd", "1a", 0, 0, 0], ["Po", "4e", 0.2528, 0.2528, 0.2528]], "relaxed_in": "r²SCAN+rVV10", "starting_structure": "a guess, made by putting other elements into another crystal's structure, with its cell estimated from like compounds, by learned potentials and a fit to DFT's volumes"}, "ground_state": {"method": "r²SCAN+rVV10", "program": "dft", "energy_above_hull_meV_per_atom": 3, "magnetic_order": "none"}, "notes_on_the_results": {"notes": ["Spin–orbit coupling, which is left out, takes much of HSE06's gap, so the real masses may be far from these, and even several times lighter.", "Three bands meet at the valence top, to within 5 meV."]}, "run_times": {"this_property": ["r²SCAN+rVV10 single point with band energies, 2 runs (8 atoms, 32 k-points): 8 s (bands at 1 k-point) and 25 s (bands at 19 k-points) on 4 vCPUs.", "r²SCAN+rVV10 single point with band energies, 5 runs (8 atoms, 32 k-points): from 13 s (bands at 92 k-points) to 51 s (bands at 252 k-points) on 16 vCPUs, summing to 3.1 min.", "BoltzTraP2, band interpolation and Boltzmann transport (8 atoms, 4 bands, 550 irreducible k-points): 15 s on 4 vCPUs (AMD EPYC).", "Together these used 53 vCPU-minutes."]}}